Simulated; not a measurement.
{"formula": "MnPtAl", "space_group": "P6_3/mmc", "property": "plasma frequency and Fermi velocity", "method": {"name": "r²SCAN", "program": "The DFT code and BoltzTraP2 26.3.1", "known_error": "In our tests on 28 metals, its plasma frequencies missed the measured ones by 13% in the median and were mostly too high, most of all in the magnets Fe and FeSn, at 1.7 and 2.6 times the measured."}, "notes": ["BoltzTraP2 interpolated the bands from 432 irreducible k-points. The sums over the Fermi surface are at 300 K, without spin–orbit coupling. The plasma frequency is Drude's, unscreened. All electrons are taken to have one mean free path λ, which isn't calculated. Correlations that make electrons heavier are left out.", "These are the figures of the magnetic order that is given, and can change much with that order.", "The remaining notes are on the crystal's structure and ground state.", "r²SCAN can give a metal moments that are too large, or that the real one lacks, and can choose the wrong order.", "r²SCAN's large moments on Mn made several metals' volumes over 5% too large in our tests."], "structure": {"cell": {"a": 4.328, "c": 5.506}, "sites": [["Mn", "2a", 0, 0, 0], ["Pt", "2c", "1/3", "2/3", 0.25], ["Al", "2d", "1/3", "2/3", 0.75]], "relaxed_in": "r²SCAN", "starting_structure": "a calculated one from the Materials Project"}, "values": {"plasma_frequency_eV": 6.39, "rms_fermi_velocity_1e5_m_per_s": 8.64, "resistivity_times_mean_free_path_1e-16_ohm_m2": 10.9, "lowest_plasma_frequency_eV": 6.27, "highest_plasma_frequency_eV": 6.62, "resistivity_times_mean_free_path_along_best_axis_1e-16_ohm_m2": 9.6, "resistivity_times_mean_free_path_along_worst_axis_1e-16_ohm_m2": 11.6, "spin_polarisation_of_current_percent": 35}, "ground_state": {"method": "r²SCAN", "program": "dft", "energy_above_hull_meV_per_atom": 0, "magnetic_order": "ferromagnetic"}, "notes_on_the_results": {"notes": ["The plasma frequency is 6.27 eV in the ab plane and 6.62 along c, with a root mean square of 6.39.", "The resistivity times λ is 11.6 × 10⁻¹⁶ Ω m² in the ab plane and 9.60 along c, with a harmonic mean of 10.9.", "The mean plasma frequency is 5.24 eV for the majority spin and 3.65 eV for the minority spin, which add in squares. In these sums the two spins have 0.15 and 0.16 states per eV and atom, with root-mean-square velocities of 10.1 and 6.93 × 10⁵ m/s. With one relaxation time, the current's spin polarisation is 35%, in favour of the majority spin."]}, "run_times": {"this_property": ["r²SCAN single point with band energies (6 atoms, 1,440 k-points, bands at 80 k-points, spin-polarised): 57 s on 4 vCPUs (AMD EPYC).", "r²SCAN single point with band energies, 4 runs (6 atoms, 1,440 k-points, spin-polarised): from 13 s (bands at 320 k-points) to 33 s (bands at 432 k-points) on 16 vCPUs, summing to 78 s.", "BoltzTraP2, band interpolation and Boltzmann transport, 3 runs (6 atoms, 10 bands): from 15 s (80 irreducible k-points) to 16 s (432 irreducible k-points) on 4 vCPUs (AMD EPYC), summing to 47 s.", "Together these used 28 vCPU-minutes."]}}